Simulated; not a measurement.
{"formula": "V4MoSe10", "space_group": "R3m", "property": "electric field gradients and quadrupole couplings", "method": {"name": "r²SCAN+rVV10", "program": "dft", "known_error": "In our tests on 74 crystals, none a known magnet or with a U, 83 quadrupole couplings lay typically 10% from the measured ones, but small ones can be far off, and in four salts with nearly degenerate d orbitals Fe's Mössbauer splittings were mostly 1.6 to 3 times too large."}, "notes": ["The gradients are for atoms at rest. Vzz is the tensor's principal value of largest size. A coupling is the size of eQVzz/h, for the isotope's tabulated quadrupole moment Q (Stone, IAEA, INDC(NDS)-0833, 2021). A site's number counts its element's sites in the structure's order.", "The gradients are those of the magnetic state, whose order, uneven filling of the orbitals or slight distortion can give a site a gradient or an asymmetry that the structure's symmetry forbids. Where it makes a site's atoms differ, the largest is given. An NQR line leaves out the hyperfine field of that order, which would split it.", "The remaining notes are on the crystal's structure and ground state.", "r²SCAN+rVV10 can choose the wrong magnetic order, or give one to a crystal that really has none."], "caution": "The crystal's structure or ground state is in some doubt; see the notes after the results.", "values": {"sites": {"V1": {"Vzz_1e21_V_per_m2": -5.48, "asymmetry": 0.0, "Vzz_axis": "along c", "isotope": "51V", "quadrupole_coupling_size_MHz": 6.89, "highest_NQR_line_MHz": 1.48}, "V2": {"Vzz_1e21_V_per_m2": -5.49, "asymmetry": 0.0, "Vzz_axis": "along c", "isotope": "51V", "quadrupole_coupling_size_MHz": 6.9, "highest_NQR_line_MHz": 1.48}, "V3": {"Vzz_1e21_V_per_m2": -5.47, "asymmetry": 0.0, "Vzz_axis": "along c", "isotope": "51V", "quadrupole_coupling_size_MHz": 6.87, "highest_NQR_line_MHz": 1.47}, "V4": {"Vzz_1e21_V_per_m2": -5.48, "asymmetry": 0.0, "Vzz_axis": "along c", "isotope": "51V", "quadrupole_coupling_size_MHz": 6.89, "highest_NQR_line_MHz": 1.48}, "Mo": {"Vzz_1e21_V_per_m2": -7.34, "asymmetry": 0.0, "isotope": "95Mo", "quadrupole_coupling_size_MHz": 3.91, "highest_NQR_line_MHz": 1.17}, "Se1": {"Vzz_1e21_V_per_m2": -9.97, "asymmetry": 0.0}, "Se2": {"Vzz_1e21_V_per_m2": -9.89, "asymmetry": 0.0}, "Se3": {"Vzz_1e21_V_per_m2": -9.93, "asymmetry": 0.0}, "Se4": {"Vzz_1e21_V_per_m2": -9.73, "asymmetry": 0.0}, "Se5": {"Vzz_1e21_V_per_m2": -10.7, "asymmetry": 0.0}, "Se6": {"Vzz_1e21_V_per_m2": -10.2, "asymmetry": 0.0}, "Se7": {"Vzz_1e21_V_per_m2": -9.93, "asymmetry": 0.0}, "Se8": {"Vzz_1e21_V_per_m2": -9.73, "asymmetry": 0.0}, "Se9": {"Vzz_1e21_V_per_m2": -10.0, "asymmetry": 0.0}, "Se10": {"Vzz_1e21_V_per_m2": -9.77, "asymmetry": 0.0}}}, "structure": {"cell": {"a": 3.329, "c": 96.254}, "sites": [["V", "3a", 0, 0, 0], ["V", "3a", 0, 0, 0.2004], ["V", "3a", 0, 0, 0.3998], ["V", "3a", 0, 0, 0.6002], ["Mo", "3a", 0, 0, 0.8003], ["Se", "3a", 0, 0, 0.05], ["Se", "3a", 0, 0, 0.0829], ["Se", "3a", 0, 0, 0.2505], ["Se", "3a", 0, 0, 0.2834], ["Se", "3a", 0, 0, 0.4498], ["Se", "3a", 0, 0, 0.4841], ["Se", "3a", 0, 0, 0.6502], ["Se", "3a", 0, 0, 0.6831], ["Se", "3a", 0, 0, 0.8507], ["Se", "3a", 0, 0, 0.8836]], "relaxed_in": "r²SCAN+rVV10", "starting_structure": "a guess, made by putting other elements into another crystal's structure, and relaxing or resizing it with learned potentials"}, "ground_state": {"method": "r²SCAN+rVV10", "program": "dft", "energy_above_hull_meV_per_atom": 5, "magnetic_order": "ferrimagnetic", "kind_of_order_is_decided_in_this_method": false}, "notes_on_the_results": {"notes": ["By Löwdin's projections, V1's d orbitals hold 3.83 electrons, and dxy + dx²−y² − (dxz + dyz)/2 − dz² is −0.13, with z along the axis of Vzz; V2's d orbitals hold 3.83 electrons, and dxy + dx²−y² − (dxz + dyz)/2 − dz² is −0.13, with z along the axis of Vzz; V4's d orbitals hold 3.83 electrons, and dxy + dx²−y² − (dxz + dyz)/2 − dz² is −0.13, with z along the axis of Vzz. These counts move charge from anions to cations, so they compare only between sites with like neighbours, and to about 0.03 electron. A positive imbalance makes Vzz more positive, but uneven p orbitals, which aren't counted, often outweigh it.", "The remaining notes are on the crystal's structure and ground state.", "The magnetic order is undecided, since the lowest states are too close to rank with confidence. Its opposed V moments are equal, as in an antiferromagnet, and it counts as ferrimagnetic only because no symmetry relates their sites.", "Calculated moments can open a gap as narrow as this crystal's in one that is really a metal, as r²SCAN's do in TaSe₂, though a real gap may also be wider."]}, "run_times": {"this_property": ["r²SCAN+rVV10 single point with electric field gradients (15 atoms, 512 k-points, spin-polarised): 1.7 min on 16 vCPUs (AMD EPYC).", "r²SCAN+rVV10 single point (15 atoms, 512 k-points, spin-polarised): 1.8 min on 16 vCPUs (AMD EPYC).", "Together these used 55 vCPU-minutes."]}}